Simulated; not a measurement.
{"formula": "C6H5FeO5S", "space_group": "C2/c", "property": "relaxed structure and formation energy", "method": {"name": "r²SCAN+rVV10", "program": "dft", "known_error": "On molecular and organic crystals with hydrogen in our tests, none with a Hubbard U, it put 14 formation energies 0.1 eV per atom below their measured enthalpies, and made volumes 5% too small, on average. Its competing phases and elements may have used any of our builds. Put on one zero, their energies agreed within 0.13 meV per atom in nine of ten, but about one magnetic run in fifty ended in another state."}, "notes": ["The hull is built from a list of measured and predicted phases of these elements, in the same method. Most of those were relaxed by a learned potential and then loosely by DFT, which in a few left the potential's cell as it was.", "In our tests the cohesive energies of 22 transition metals missed by 0.4 eV per atom on average, and a compound carries its elements' errors in proportion.", "The formation energy leaves out zero-point energy, which matters with so much hydrogen.", "The cohesive energy is relative to free atoms, and not to free molecules.", "An organic compound can lie far above the hull and still keep, since its bonds change only over high barriers.", "The groups are judged by their atoms' distances, and leave out bonds to metals.", "A label such as H1 counts that element's sites, in the structure's order.", "Our list of phases has no other structure of this formula, so none was compared.", "In a crystal of molecules, the gap in r²SCAN+rVV10 was typically 35 to 45% narrower than by G₀W₀ in our tests."], "structure": {"cell": {"a": 24.081, "b": 5.696, "c": 16.91, "beta": 133.04}, "sites": [["Fe", "8f", 0.0686, 0.1807, 0.3397], ["H", "8f", 0.0028, 0.3314, 0.0389], ["H", "8f", 0.0656, 0.1128, 0.1385], ["H", "8f", 0.2029, 0.1194, 0.6303], ["H", "8f", 0.2514, 0.3399, 0.8388], ["H", "8f", 0.2462, 0.0243, 0.2541], ["C", "8f", 0.0514, 0.2989, 0.1245], ["C", "8f", 0.0692, -0.0163, 0.4203], ["C", "8f", 0.1121, -0.0245, 0.3186], ["C", "8f", 0.1185, 0.4436, 0.1633], ["C", "8f", 0.1495, 0.3513, 0.4423], ["C", "8f", 0.2507, 0.5063, 0.8064], ["O", "8f", 0.0708, 0.1415, 0.975], ["O", "8f", 0.115, 0.3915, 0.6149], ["O", "8f", 0.1411, 0.1567, 0.8057], ["O", "8f", 0.1822, 0.367, 0.2592], ["O", "8f", 0.2018, 0.4625, 0.5081], ["S", "8f", 0.0235, 0.4018, 0.1954]], "relaxed_in": "r²SCAN+rVV10", "before_relaxation": {"source": "a measured one from the Crystallography Open Database", "space_group": "C2/c", "cell": {"a": 24.339, "b": 5.994, "c": 17.033, "beta": 132.19}, "sites": [["Fe", "8f", 0.0661, 0.2025, 0.3387], ["H", "8f", 0.0154, 0.3327, 0.0544], ["H", "8f", 0.0698, 0.1615, 0.1464], ["H", "8f", 0.21, 0.0634, 0.6319], ["H", "8f", 0.2452, 0.3416, 0.8361], ["H", "8f", 0.2488, 0.0486, 0.2415], ["C", "8f", 0.0556, 0.3174, 0.1304], ["C", "8f", 0.0643, 0.009, 0.4167], ["C", "8f", 0.1105, 0.0016, 0.3198], ["C", "8f", 0.1202, 0.4562, 0.1674], ["C", "8f", 0.1466, 0.3662, 0.4435], ["C", "8f", 0.2474, 0.4804, 0.8102], ["O", "8f", 0.064, 0.1129, 0.9673], ["O", "8f", 0.117, 0.3938, 0.6186], ["O", "8f", 0.1392, 0.1267, 0.809], ["O", "8f", 0.1813, 0.3922, 0.2622], ["O", "8f", 0.1966, 0.4699, 0.5069], ["S", "8f", 0.0255, 0.4128, 0.1983]]}}, "values": {"formation_energy_eV_per_atom": -0.554, "energy_above_hull_meV_per_atom": 260, "cohesive_energy_eV_per_atom": 5.01, "band_gap_eV": 2.47, "gap_is_direct": true, "least_direct_gap_eV": 2.47, "density_g_per_cm3": 1.92, "volume_Å3_per_atom": 11.77, "magnetic_order": "none", "covalent_groups_of_non_metals_per_formula_unit": {"C3H5O2S": 1, "CO": 3}, "dimensions_of_bonding": 0, "is_polar": false, "nearest_neighbours_Å": {"H–C": 1.08, "C–O": 1.15, "Fe–C": 1.76, "C–S": 1.83}, "neighbours": {"Fe": "3 C (2 at 1.76 and 1 at 1.77 Å), 2 S at 2.25 and 2.26 Å and 1 Fe at 2.54 Å", "H1, H2, H3, H4 and H5": "1 C at 1.08 to 1.09 Å", "C1": "2 H at 1.09 Å (110° apart), 1 C at 1.51 Å and 1 S at 1.83 Å (C–C–S 108°)", "C2, C3 and C5": "1 O at 1.15 Å and 1 Fe at 1.76 to 1.77 Å (O–C–Fe 178 to 179°)", "C4": "2 O at 1.21 and 1.33 Å (125° apart) and 1 C at 1.51 Å", "C6": "3 H (1 at 1.08 and 2 at 1.09 Å) and 1 O at 1.44 Å", "O1, O2, O3 and O5": "1 C at 1.15 to 1.21 Å", "O4": "2 C at 1.33 and 1.44 Å (116° apart)", "S": "1 C at 1.83 Å and 2 Fe at 2.25 and 2.26 Å"}, "lowest_mixture_of_other_formulas": [{"formula": "H2O", "space_group": "R-3", "share_of_atoms": 0.417, "formation_energy_eV_per_atom": -1.067, "structure_is_from": "the Materials Project"}, {"formula": "C", "share_of_atoms": 0.285}, {"formula": "CO2", "space_group": "Pa-3", "share_of_atoms": 0.146, "formation_energy_eV_per_atom": -1.384, "structure_is_from": "the Materials Project"}, {"formula": "FeS2", "space_group": "Pnnm", "share_of_atoms": 0.083, "formation_energy_eV_per_atom": -0.57, "structure_is_from": "the Materials Project"}, {"formula": "Fe2O3", "space_group": "R-3c", "share_of_atoms": 0.069, "formation_energy_eV_per_atom": -1.735, "structure_is_from": "the Materials Project"}], "energy_above_that_mixture_meV_per_atom": 260}, "measured": ["Measured at 298 K: a = 24.339 Å, b = 5.994 Å, c = 17.033 Å and β = 132.19° (Acta Crystallographica E, 2006; COD 2208086). The relaxed volume is 7.9% smaller. In the measured cell, the relaxed fractional coordinates put every atom but H within 0.22 Å of its measured place, and every H within 0.37 Å. A measured place of H is often rough, above all where it was found with X-rays, which hardly see H and put it too near the atom that it is bonded to."], "notes_on_the_results": {"notes": ["DFT reaches this structure both by itself and after a learned potential has taken the relaxation's first steps. No distortion of lower symmetry was looked for, except any that an order of spins or orbitals brings, so the crystal may be unstable against one.", "Its volume ends 8% smaller than in the measured structure from which it began. The calculation leaves out thermal and zero-point expansion.", "The strongest bonds, judged by their lengths, form separate Fe₂H₁₀C₁₂O₁₀S₂ groups, and the shortest contact between those is H–O at 2.20 Å. Between atoms other than H it is C–O at 3.00 Å.", "The formation energy is relative to ferromagnetic bcc Fe, H₂ molecules, graphite, O₂ molecules and orthorhombic S₈.", "The FeS₂ in the mixture lies 7 meV per atom below its usual form, which is in space group Pa-3 (COD 7700358).", "No moments survive from a start with parallel spins.", "The band gap is direct, at a point near k = (0, 0.49, 0). The valence bands are as high at the zone-boundary point k = (0.5, 0.5, 0), to within 0.01 eV. The conduction bands are as low at the zone-boundary point k = (0.5, 0.5, −0.5), to within 0.01 eV. Here k is in the reciprocal axes of the conventional cell."]}, "run_times": {"relaxation_and_ground_state": ["The learned potential PET-OMat, first guess at the structure, which DFT may not use (72 atoms): 34 s on 4 vCPUs (Intel Xeon).", "r²SCAN+rVV10 single point, 2 runs (72 atoms, spin-polarised): 18 s (16 k-points) and 26 s (12 k-points) on 16 vCPUs.", "r²SCAN+rVV10 relaxation, 4 runs (72 atoms): from 12 s (12 k-points, 2 steps) to 87 s (16 k-points, 18 steps) on 16 vCPUs (Intel Xeon), summing to 3.3 min.", "r²SCAN+rVV10 single point with band energies, 2 runs (72 atoms, 12 k-points): 25 s (bands at 26 k-points) and 74 s (bands at 60 k-points) on 16 vCPUs (Intel Xeon).", "Together these used 93 vCPU-minutes."]}}